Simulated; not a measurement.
{"formula": "FeRuO4", "space_group": "I4_1md", "property": "magnetic ordering temperature, exchange couplings and magnons", "method": {"name": "r²SCAN linear response, with a classical Monte Carlo", "program": "The DFT code and UppASD 6.0.2"}, "notes": ["These values belong to the calculated collinear order, which may well not be the real one, and another order would have others.", "The spins are turned slightly, with all the electrons free to relax, and the energy is mapped on E = −Σ J e·e over pairs of unit vectors, so a positive J favours parallel spins.", "The response leaves out the U with which the crystal was relaxed.", "The model leaves out anisotropy, which can hold a collinear order against a small gain.", "The Curie–Weiss temperature is much rougher than an ordering temperature, and can have the wrong sign where couplings compete.", "A coupling's neighbours are the number of such pairs that an atom of its first site has, on average.", "An element's sites are numbered as they come in the structure.", "The remaining notes are on the crystal's structure and ground state.", "r²SCAN+U can choose the wrong magnetic order, or give one to a crystal that really has none."], "caution": "Some of these results are doubtful; see the notes after them.", "values": {"neel_temperature_K": null, "mean_field_temperature_K": null, "curie_weiss_temperature_K": -986, "model_keeps_the_order": false, "magnon_bandwidth_meV": null, "mean_spins_with_what_they_induce_μB": {"Fe": 4.5, "Ru": 2.37}, "chief_couplings": [{"pair": "Fe–Ru", "distance_Å": 2.94, "neighbours": 1, "spins": "parallel", "J_meV": -35.9}, {"pair": "Fe–Ru", "distance_Å": 3.09, "neighbours": 1, "spins": "parallel", "J_meV": -20.3}, {"pair": "Fe–Ru", "distance_Å": 3.54, "neighbours": 2, "spins": "opposed", "J_meV": -49.9}, {"pair": "Fe–Ru", "distance_Å": 3.6, "neighbours": 2, "spins": "opposed", "J_meV": -15.9}, {"pair": "Fe–Fe", "distance_Å": 3.57, "neighbours": 4, "spins": "opposed", "J_meV": -22.8}, {"pair": "Ru–Ru", "distance_Å": 3.57, "neighbours": 4, "spins": "opposed", "J_meV": -18.7}]}, "structure": {"cell": {"a": 6.468, "c": 6.033}, "sites": [["Fe", "4a", 0, 0, 0], ["Ru", "4a", 0, 0, 0.4877], ["O", "8b", 0, 0.1981, 0.2525], ["O", "8b", 0, 0.1974, 0.7339]], "relaxed_in": "r²SCAN+U (U = 2.5 eV on Fe)", "starting_structure": "a calculated one from the Alexandria database"}, "ground_state": {"method": "r²SCAN+U", "program": "dft", "energy_above_hull_meV_per_atom": 0, "magnetic_order": "antiferromagnetic"}, "notes_on_the_results": {"notes": ["In this calculation it is an insulator, with a gap of 0.26 eV. That is judged on a k-mesh, between whose points so narrow a gap may close. The moments on O1 (0.17 μB) and O2 (0.13 μB) count as induced, and not as spins. Induced moments are by Hirshfeld's partitioning.", "All of one atom's couplings add up to: Fe +147, Ru +151 meV. In such a sum each counts as positive where it favours this order. The model fades them out between 7 and 14 Å, and each sum is of the faded ones, though the chief couplings are given whole. In the model, parallel spins lie 213 meV per spin above this order, with the structure held.", "Cooled in UppASD, the model ends in a spiral or canted state, 5.3 meV per spin below this order. That gain is 6.6% of the cooled state's energy. In that state the Fe–Ru pairs at 2.94 Å that are parallel in this order have a mean cosine of +0.21, and the Fe–Ru pairs at 3.09 Å that are parallel in this order have a mean cosine of −0.61.", "In a classical Monte Carlo (UppASD) the cooled state orders at 354 K, against 614 K in mean field. Since that state isn't the collinear order that was calculated, neither of its temperatures is given as a value. Couplings from small turns may not hold so far from the calculated order, so they suggest only that turning some spins would lower it.", "The response is on a k-mesh of 216 points, with a smearing of 0.05 eV.", "With the same couplings, quantum spins that all had one S would have mean-field and Curie–Weiss temperatures (S + 1)/S times as large as these classical ones. But the model's moments differ in size, and if the real spins do too, no such factor holds.", "For Cr, Mn, Fe and Ni, r²SCAN's couplings are usually too strong (judging by Alaei et al., arXiv:2504.15764). Classical spins order too low, which partly hides that in the temperature.", "The remaining notes are on the crystal's structure and ground state.", "The crystal has moments on Ru, which has no U, and in our tests on such compounds the gap in r²SCAN+U was typically a third of HSE06's.", "The ground state leaves out spin–orbit coupling, which is strong on Ru, and can change or remove the moments, and with them the order and any gap."]}, "run_times": {"this_property": ["r²SCAN single point (12 atoms, 5×5×5 k-mesh, spin-polarised, light settings): 32 s on 4 vCPUs (AMD EPYC).", "r²SCAN single point with exchange couplings (12 atoms, 6×6×6 k-mesh, spin-polarised): 2.6 min on 16 vCPUs (Intel Xeon).", "UppASD, classical Heisenberg Monte Carlo temperature scan with the model's ground state (4 spins and 740 couplings per cell, supercells of some thousands of spins): 5.1 min on 2 vCPUs (AMD EPYC).", "Together these used 54 vCPU-minutes."]}}